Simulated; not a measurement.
{"formula": "Na3YNp2Se6", "space_group": "C2/m", "property": "magnetic ground state among collinear orders", "method": {"name": "r²SCAN+rVV10", "program": "dft", "known_error": "On compounds of Ce, Yb and the actinides in our tests, it told rightly whether a magnet has a net moment or is an antiferromagnet in 29 of 41, and gave moments to 30 of 43 that have no magnetic order."}, "notes": ["The moments are spins alone, and a site's is that within a sphere whose radius is about 0.4 of its atom's shortest bond.", "The values with spin–orbit coupling rest on a further run, with no atom moved and the spins started along c. All the others leave it out. A small change in an actinide's spin doesn't show that the coupling matters little.", "A partly filled 5f shell has several states in r²SCAN, and a calculation can end in one that is up to 0.1 eV per atom above the lowest, with another gap and another ranking of the magnetic orders.", "The moments on neptunium are the spins alone, without the orbital moment, which opposes the spin and is usually as large or larger. The real moments on neptunium, and their order, may be quite different, or they may vanish.", "r²SCAN puts the filled 5f levels of neptunium too high and the empty ones too low, so the real gap may be much wider than r²SCAN's.", "With spin–orbit coupling a gap in r²SCAN+rVV10 is usually too narrow, so it needn't be nearer the real one than the gap without."], "caution": "Some of these results are doubtful; see the notes after them.", "values": {"magnetic_order": "ferromagnetic", "kind_of_order_is_decided_in_this_method": null, "net_moment_μB_per_formula_unit": 8.0, "magnetisation_T": 0.3, "site_moments_μB": {"Np": 3.73}, "with_spin_orbit": {"sizes_of_spin_moments_μB": {"Np": 3.59}, "net_spin_moment_μB_per_formula_unit": 7.76}, "without_it_on_the_same_k_points": {"sizes_of_spin_moments_μB": {"Np": 3.73}, "net_spin_moment_μB_per_formula_unit": 8.0}, "list_of_orders": [{"order": "spins opposed in all of the Np–Np pairs at 4.19 Å, none at 4.20 Å and 4/5 at 7.27 Å", "energy_meV_per_magnetic_atom": -5.2}, {"order": "spins opposed in none of the Np–Np pairs at 4.19 Å, half at 4.20 Å and half at 7.27 Å", "energy_meV_per_magnetic_atom": -4.6}, {"order": "spins opposed in all of the Np–Np pairs at 4.19 Å, none at 4.20 Å and 2/5 at 7.27 Å", "energy_meV_per_magnetic_atom": -4.1}, {"order": "parallel spins", "energy_meV_per_magnetic_atom": 0}]}, "structure": {"cell": {"a": 7.263, "b": 12.598, "c": 7.282, "beta": 109.48}, "sites": [["Na", "2a", 0, 0, 0], ["Na", "4g", 0, 0.3325, 0], ["Y", "2d", 0, 0.5, 0.5], ["Np", "4h", 0, 0.1661, 0.5], ["Se", "4i", 0.252, 0, 0.737], ["Se", "8j", 0.2424, 0.3367, 0.7371]], "relaxed_in": "r²SCAN+rVV10", "starting_structure": "a calculated one from the Alexandria database"}, "ground_state": {"method": "r²SCAN+rVV10", "program": "dft", "energy_above_hull_meV_per_atom": 1}, "notes_on_the_results": {"notes": ["By their coarse meshes of k-points, the list's energies can be several meV off.", "This is the lowest state found from 12 collinear starts. The list's distances and energies, per Np, are from rougher runs with fewer k-points, on the structure relaxed from parallel spins. With the full k-points, and relaxed only where that promised a gain, the best other state lies 1.4 meV per Np higher. The list leaves out further states, from +0.1 up.", "A run with spin–orbit coupling can settle in several states, so it was started both afresh and from the saved density of a run without the coupling. The start from the density gives the values with the coupling, since it ended 172 meV per Np atom below the fresh start, which had a gap of 0.10 eV. These starts can't rule out a still lower state. Each run that read the density was on the DFT code, and its time includes a repeat of the run that saved it."]}}